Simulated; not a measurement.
{"formula": "Pu3Co", "space_group": "Cmcm", "property": "optical response and colour of a metal", "method": {"name": "r²SCAN", "program": "dft", "known_error": "In our tests on 21 metals, its reflectance near 633 nm missed the measured one by 4 percentage points in the median, but by 19 to 28 in copper, TiN and AuAl₂, and in an earlier test by 38 in VN."}, "notes": ["The spectrum is that of independent particles, without local fields or spin–orbit coupling. The free electrons' damping isn't calculated, but taken as 0.1 eV. The transitions between bands are smeared by 0.1 eV, and their lifetimes, which would smooth peaks and dips, are left out.", "A reflectance is a flat surface's at normal incidence, and the colour is that of its mirror reflection in daylight. They and ε are means over polarisations. The film is free-standing and has that mean ε, and the sunlight is AM1.5G. The sphere is far smaller than the wavelength, and a value for a range is a mean over photon energy.", "These are the figures of the magnetic order that is given, and can change much with that order. The plasma energy and colour can be far off if the moments are false. Correlation, which makes the electrons of a narrow f band heavier, is left out, so the real plasma energies are probably lower. r²SCAN misplaces the f levels of Pu, so the transitions from or to them are unreliable.", "The lowest plasmon is taken as the first energy at which ε₁ rises through zero with an ε₂ under 2, or under 5 if that zero is sharp. The strongest peak of energy loss can lie far higher. Over 8 eV ε₁ often grazes zero, so the plasmon can be many eV wide, and another zero could have counted. Its energy hasn't been tested against measurement.", "The remaining notes are on the crystal's structure and ground state.", "A partly filled 5f shell has several states in r²SCAN, and a calculation can end in one that is up to 0.1 eV per atom above the lowest, with another gap and another ranking of the magnetic orders. In our tests, r²SCAN's volumes for metals with moments on plutonium ran from 6% too small to 10% too large.", "The ground state's moments on plutonium are the spins alone, without the orbital moments that spin–orbit coupling brings. The real moments on plutonium, and their order, may be quite different, and in many such metals they vanish.", "DFT can miss strong correlation in the 5f bands of plutonium, so the real states at the Fermi level may be quite different.", "r²SCAN can give a metal moments that are too large, or that the real one lacks, and can choose the wrong order."], "caution": "The crystal's structure or ground state is in some doubt; see the notes after the results.", "values": {"unscreened_plasma_energy_of_free_electrons_eV": 1.47, "least_unscreened_plasma_energy_over_polarisations_eV": 1.27, "polarisation_of_plasmon_and_onset": "along a", "lowest_plasmon_eV": 12.74, "interband_onset_eV": null, "reflectance_percent": {"450 nm": 58, "550 nm": 59, "633 nm": 62, "650 nm": 63}, "permittivity_at_633_nm": {"ε1": -5.0, "ε2": 27}, "interband_ε2": {"0.5 eV": 87, "0.75 eV": 72, "1 eV": 58, "1.25 eV": 45, "1.5 eV": 38, "2 eV": 27, "3 eV": 17, "5 eV": 7.8}, "plasmonic_quality_−ε1/ε2_at_633_nm": 0.18, "colour_CIELAB": {"L*": 82, "a*": 1, "b*": 2, "C*": 2}, "sunlight_absorbed_by_an_opaque_piece_percent": 37, "daylight_through_a_10_nm_film_percent": 18, "width_of_hyperbolic_range_eV": 0.0, "absorption_of_a_small_sphere_in_water_um2_per_um3": {"400 to 700 nm": 12, "700 to 1350 nm": 3.5}, "mean_interband_ε2_from_800_to_2500_nm": 58}, "structure": {"cell": {"a": 3.496, "b": 11.691, "c": 9.204}, "sites": [["Pu", "4c", 0, 0.0761, 0.25], ["Pu", "8f", 0, 0.3636, 0.0603], ["Co", "4c", 0, 0.7684, 0.25]], "relaxed_in": "r²SCAN", "starting_structure": "a measured one from the Crystallography Open Database"}, "ground_state": {"method": "r²SCAN", "program": "dft", "energy_above_hull_meV_per_atom": 0, "magnetic_order": "antiferromagnetic"}, "notes_on_the_results": {"notes": ["The free electrons' plasma energy is 1.47 eV (1.7 along a, 1.3 along b and 1.4 along c). The plasmon is given for light polarised along a, where the crystal conducts best. That polarisation's ε₁ first rises through zero at 0.34 eV, but with an ε₂ of 131 that is too damped to count as a plasmon. The lowest zero that is sharp, or has little loss, is the plasmon at 12.74 eV.", "For light polarised along a, the ε₂ of the transitions between bands is already over 1 at 0.3 eV, the lowest energy that is looked at, so no onset is given. A clear window, in which it stays under 1 just above the plasmon, is looked for only where the plasmon lies under 5 eV.", "At 633 nm, depending on the polarisation, it reflects 62% along a, 64% along b and 60% along c, a contrast of 4 points.", "The absorption of a small sphere of it in water has no strong, clear peak between 0.5 and 5 eV, but rises to 67 μm² per μm³ by 5 eV. The sphere's plasmon needs ε₁ near −3.5 and a small ε₂.", "From 1.00 eV to 1.60 eV, ε₁ is negative for one polarisation and positive for another. But to count as hyperbolic it has to be larger in size than ε₂ in both, and no such range is 0.05 eV wide. Within that stretch it comes nearest at 1.28 eV, where ε is −9.0 + 49i along a, 5.6 + 43i along b and −0.11 + 40i along c.", "The remaining notes are on the crystal's structure and ground state.", "Its volume ends 7% larger and its cell's b ends 7% longer than in the measured structure from which it began, which is beyond the usual error."]}, "run_times": {"this_property": ["r²SCAN single point with independent-particle optics (16 atoms, 288 k-points, 269 empty bands, spin-polarised): 2.3 h on 16 vCPUs (AMD EPYC)."]}}